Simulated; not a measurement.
{"material": "amorphous Sm₀.₆Y₀.₄O₁.₅ on GaN", "family": "amorphous insulators on GaN and silicon carbide", "design": {"channel": "GaN", "host": "Sm", "guest": "Y", "share": 0.4, "nitrogen": 0}, "what": "one cell of amorphous Sm₀.₆Y₀.₄O₁.₅", "formula": "Sm24Y16O60", "method": "Quenched from the melt with the learned potential PET-MAD, which also gave the vibrations, and relaxed with its cell in r²SCAN (our DFT code). The gap with vibrations is from one snapshot, so its difference from the gap at rest is noisy. A gap is at Γ. It passes over one filled level for every 20 anions, and up to as many empty ones that are spread over fewer than ten atoms. The optical permittivity is from r²SCAN in VASP.", "check_against_measurements": {"summary": "Barriers for holes were compared with 18 photoemission values from three groups, mostly of simple oxides on GaN. A change of insulator within one group's values was 0.63 eV off, against 1.03 eV for predicting no change, but among the metal oxides alone it was hardly better than predicting no change. Barriers for electrons failed the same check (1.6 eV off, no better than no change), and oxynitrides, the interface's own dipole and the other properties are unchecked.", "properties": {"barrier for holes": {"bar": "missed, with an error in a change of 0.63 eV, where 0.5 was allowed and predicting no change gives 1.03", "least_change_taken_as_resolved": "0.65 eV"}}, "failed": {"barrier for electrons": "an error in a change of 1.63 eV, against a bar of 0.50 and 1.60 for predicting no change"}}, "caveats": ["The learned potential treated Sm as Y. DFT has Sm with its 4f shell in the core, so the edges leave out any 4f levels.", "The hybrid's gaps of these glasses can miss those of real films by about 2 eV either way. Silica's is 9.9 eV against a measured 8.9 (Afanas'ev and Stesmans, 2000), and MgO's barriers on GaN are 2.3 eV for holes and 0.1 for electrons, against a measured 1.2 and 2.8 (Supardan and colleagues, 2019)."], "caution": "Some of these results are doubtful; see the notes after them.", "quench_ps": 13.8, "partly_crystallised": false, "density_g_cm3": 6.243, "optical_permittivity_zz": 3.937, "gap_ev": {"r2scan": 3.793, "hse06": 4.761, "dielectric_dependent_pbe0": 5.529, "dielectric_dependent_pbe0_with_vibrations": 5.239}, "cations": {"Sm": {"anions_around": 6.0, "median_bond_angstrom": 2.359}, "Y": {"anions_around": 6.062, "median_bond_angstrom": 2.279}}, "largest_force_left_ev_angstrom": 0.022, "structure_from_learned_potential": {"lattice_angstrom": [[11.529, 0.0, 0.0], [0.0, 11.529, 0.0], [0.0, 0.0, 11.529]], "sites_fractional": [["O", 0.2601, 0.2232, 0.7757], ["Sm", 0.7081, 0.2536, 0.6537], ["Sm", 0.8743, 0.3657, 0.433], ["O", 0.2833, 0.6955, 0.8251], ["Sm", 0.7471, 0.9714, 0.8591], ["O", 0.5976, 0.6083, 0.1938], ["Y", 0.7014, 0.635, 0.0012], ["Sm", 0.1536, 0.2658, 0.2743], ["O", 0.5973, 0.0009, 0.0151], ["Y", 0.2264, 0.0378, 0.4868], ["Sm", 0.5476, 0.1707, 0.1162], ["O", 0.2229, 0.085, 0.9991], ["O", 0.6798, 0.6881, 0.5107], ["O", 0.8239, 0.5229, 0.1017], ["O", 0.5471, 0.2051, 0.7562], ["Sm", 0.9389, 0.4591, 0.9689], ["O", 0.5065, 0.3476, 0.2277], ["O", 0.8515, 0.7671, 0.2327], ["Sm", 0.95, 0.5779, 0.2469], ["O", 0.6285, 0.9659, 0.4951], ["O", 0.802, 0.1088, 0.7432], ["Sm", 0.604, 0.336, 0.8985], ["O", 0.2895, 0.1107, 0.3104], ["O", 0.7534, 0.4317, 0.5828], ["O", 0.2359, 0.4373, 0.6524], ["O", 0.5466, 0.1111, 0.294], ["O", 0.8967, 0.8921, 0.4909], ["O", 0.2403, 0.3425, 0.1319], ["O", 0.0506, 0.0868, 0.2246], ["Sm", 0.7033, 0.6945, 0.3257], ["Y", 0.4501, 0.5915, 0.8503], ["Y", 0.1697, 0.5407, 0.7993], ["O", 0.8143, 0.0219, 0.2569], ["O", 0.9781, 0.2869, 0.0346], ["O", 0.5626, 0.496, 0.9905], ["O", 0.0396, 0.1265, 0.7669], ["Y", 0.1633, 0.4963, 0.4812], ["O", 0.8423, 0.0653, 0.0028], ["Sm", 0.7134, 0.116, 0.3978], ["Y", 0.3989, 0.3232, 0.6766], ["O", 0.4437, 0.2691, 0.9969], ["O", 0.3395, 0.866, 0.0356], ["O", 0.311, 0.6305, 0.1621], ["Y", 0.5818, 0.5381, 0.587], ["Sm", 0.471, 0.9053, 0.9041], ["O", 0.2583, 0.3637, 0.3923], ["Y", 0.6838, 0.4196, 0.2001], ["Sm", 0.2235, 0.9917, 0.1633], ["Sm", 0.7391, 0.9131, 0.1262], ["O", 0.6947, 0.2732, 0.0647], ["Sm", 0.7187, 0.8445, 0.6004], ["Y", 0.91, 0.2006, 0.8772], ["O", 0.5341, 0.7331, 0.9624], ["Sm", 0.4948, 0.053, 0.6358], ["O", 0.0308, 0.393, 0.8071], ["O", 0.6029, 0.9227, 0.7474], ["Y", 0.8898, 0.4887, 0.7016], ["Y", 0.2196, 0.7403, 0.3221], ["O", 0.7793, 0.2718, 0.2924], ["O", 0.1324, 0.9211, 0.6422], ["O", 0.1313, 0.8893, 0.4024], ["O", 0.3869, 0.9253, 0.5233], ["Y", 0.4603, 0.7491, 0.1463], ["Sm", 0.1941, 0.7411, 0.0112], ["O", 0.0822, 0.1507, 0.5241], ["O", 0.4678, 0.4152, 0.5156], ["Sm", 0.3908, 0.4511, 0.1114], ["O", 0.7886, 0.8097, 0.972], ["Sm", 0.9729, 0.9124, 0.2997], ["Sm", 0.2577, 0.2644, 0.9585], ["Y", 0.1805, 0.0041, 0.8238], ["Sm", 0.8855, 0.1743, 0.156], ["Sm", 0.9434, 0.7513, 0.8547], ["Sm", 0.0509, 0.7758, 0.5522], ["O", 0.3543, 0.8579, 0.2672], ["O", 0.1166, 0.8215, 0.176], ["O", 0.5357, 0.4475, 0.7517], ["O", 0.5881, 0.1982, 0.5175], ["Sm", 0.3357, 0.7867, 0.6501], ["O", 0.7923, 0.3445, 0.821], ["O", 0.6021, 0.8443, 0.2458], ["Y", 0.4853, 0.9489, 0.3616], ["O", 0.061, 0.6054, 0.9619], ["O", 0.018, 0.4046, 0.3072], ["O", 0.0084, 0.4154, 0.5631], ["O", 0.8259, 0.5875, 0.8598], ["Sm", 0.1169, 0.2765, 0.6635], ["O", 0.3567, 0.172, 0.5571], ["O", 0.7962, 0.5222, 0.3373], ["O", 0.3582, 0.9551, 0.7633], ["O", 0.4855, 0.6778, 0.6817], ["Y", 0.4341, 0.2684, 0.3983], ["O", 0.0551, 0.6475, 0.386], ["O", 0.8601, 0.8727, 0.7319], ["Y", 0.9458, 0.045, 0.6155], ["O", 0.0903, 0.8586, 0.9077], ["O", 0.2342, 0.6844, 0.5209], ["O", 0.0158, 0.6452, 0.699], ["O", 0.8385, 0.1885, 0.5232], ["O", 0.31, 0.4674, 0.9163]]}, "structure_after_r2scan": {"lattice_angstrom": [[11.544, 0.225, 0.228], [0.225, 11.601, 0.139], [0.228, 0.139, 11.909]], "sites_fractional": [["O", 0.2721, 0.2484, 0.7846], ["Sm", 0.707, 0.2563, 0.6573], ["Sm", 0.8751, 0.365, 0.4323], ["O", 0.2772, 0.6912, 0.821], ["Sm", 0.7452, 0.9762, 0.8559], ["O", 0.5986, 0.6138, 0.1888], ["Y", 0.6957, 0.6354, 0.9968], ["Sm", 0.1545, 0.2575, 0.293], ["O", 0.5958, 0.0095, 0.0145], ["Y", 0.2198, 0.0264, 0.4826], ["Sm", 0.5555, 0.1778, 0.1303], ["O", 0.2386, 0.0684, 0.984], ["O", 0.6832, 0.6855, 0.5122], ["O", 0.8197, 0.5268, 0.1005], ["O", 0.5451, 0.2032, 0.7634], ["Sm", 0.9334, 0.45, 0.9658], ["O", 0.5096, 0.3542, 0.2362], ["O", 0.8494, 0.7693, 0.2347], ["Sm", 0.954, 0.5789, 0.2388], ["O", 0.615, 0.9598, 0.4899], ["O", 0.8148, 0.1124, 0.742], ["Sm", 0.6046, 0.3344, 0.9034], ["O", 0.2942, 0.0886, 0.3145], ["O", 0.7597, 0.4361, 0.5895], ["O", 0.2479, 0.4478, 0.6521], ["O", 0.5397, 0.1223, 0.3101], ["O", 0.8883, 0.9077, 0.4888], ["O", 0.2419, 0.3292, 0.1447], ["O", 0.0525, 0.0846, 0.2221], ["Sm", 0.6948, 0.7001, 0.3261], ["Y", 0.4501, 0.5971, 0.8528], ["Y", 0.1739, 0.5309, 0.8027], ["O", 0.8096, 0.0294, 0.2456], ["O", 0.0053, 0.2713, 0.0139], ["O", 0.5591, 0.501, 0.9874], ["O", 0.0529, 0.1236, 0.7534], ["Y", 0.1723, 0.5058, 0.4932], ["O", 0.8448, 0.0714, 0.9954], ["Sm", 0.7134, 0.1098, 0.4023], ["Y", 0.409, 0.3282, 0.6816], ["O", 0.4436, 0.2708, 0.0106], ["O", 0.3343, 0.8541, 0.0403], ["O", 0.3089, 0.6315, 0.1688], ["Y", 0.5882, 0.5415, 0.593], ["Sm", 0.4608, 0.9219, 0.9097], ["O", 0.2584, 0.3685, 0.3999], ["Y", 0.6852, 0.4261, 0.2052], ["Sm", 0.2247, 0.984, 0.1614], ["Sm", 0.741, 0.9147, 0.1205], ["O", 0.7057, 0.2851, 0.0722], ["Sm", 0.7138, 0.843, 0.6017], ["Y", 0.9221, 0.197, 0.8684], ["O", 0.5294, 0.7383, 0.9593], ["Sm", 0.4843, 0.0532, 0.633], ["O", 0.0371, 0.3914, 0.7986], ["O", 0.6008, 0.9301, 0.7469], ["Y", 0.8996, 0.4833, 0.7003], ["Y", 0.2178, 0.7348, 0.3221], ["O", 0.7727, 0.2743, 0.297], ["O", 0.1311, 0.9158, 0.6385], ["O", 0.128, 0.8868, 0.402], ["O", 0.3822, 0.9288, 0.5217], ["Y", 0.4583, 0.7485, 0.1462], ["Sm", 0.1927, 0.726, 0.015], ["O", 0.0795, 0.1511, 0.5083], ["O", 0.479, 0.4234, 0.5193], ["Sm", 0.3855, 0.448, 0.1142], ["O", 0.7865, 0.8058, 0.9667], ["Sm", 0.9687, 0.914, 0.2989], ["Sm", 0.243, 0.2594, 0.9672], ["Y", 0.1737, 0.991, 0.8245], ["Sm", 0.8891, 0.1846, 0.1508], ["Sm", 0.9447, 0.7448, 0.8513], ["Sm", 0.0419, 0.7757, 0.5521], ["O", 0.353, 0.8508, 0.2701], ["O", 0.1141, 0.8152, 0.1807], ["O", 0.5363, 0.4484, 0.7542], ["O", 0.58, 0.2003, 0.5279], ["Sm", 0.3299, 0.7835, 0.6488], ["O", 0.8005, 0.3412, 0.8231], ["O", 0.5925, 0.8531, 0.2378], ["Y", 0.4717, 0.9565, 0.3566], ["O", 0.0567, 0.596, 0.9603], ["O", 0.0038, 0.3899, 0.2835], ["O", 0.0173, 0.4129, 0.5569], ["O", 0.8228, 0.5833, 0.8558], ["Sm", 0.1427, 0.2697, 0.6473], ["O", 0.3355, 0.1857, 0.5638], ["O", 0.7934, 0.5242, 0.333], ["O", 0.3497, 0.951, 0.7603], ["O", 0.4922, 0.6809, 0.6862], ["Y", 0.4398, 0.2822, 0.4092], ["O", 0.0556, 0.6389, 0.3859], ["O", 0.8661, 0.8717, 0.723], ["Y", 0.9474, 0.0489, 0.6122], ["O", 0.086, 0.854, 0.9129], ["O", 0.2352, 0.6877, 0.5133], ["O", 0.023, 0.6353, 0.6968], ["O", 0.8347, 0.186, 0.523], ["O", 0.3078, 0.4785, 0.9281]]}, "notes_on_the_results": {"known_limit": "Against 12 measured cases on GaN and SiC, ten of this method's conduction edges were within about 0.8 eV, as often high as low. MgO's was about 3 eV too low, and that of an oxide of Al and Ti 1.5 eV too high. So a change in the barrier for electrons between insulators was no better than predicting none. Where our DFT code holds a lanthanide's 4f shell in the core, it uses pslibrary's PAW files with an added f projector. That projector was set by agreement with VASP, so a repeat in VASP isn't wholly independent. "}, "run_times": ["r²SCAN and HSE06 on the channel's crystal in our DFT code (4 atoms): 11 s on 16 vCPUs (Intel Xeon).", "melt, quench and vibrations of the glass with PET-MAD, 6 runs (100 atoms): 1,349 to 2,291 s each on 4 vCPUs (AMD EPYC).", "r²SCAN relaxation of the glass in our DFT code, 6 runs (100 atoms): 119 to 836 s each on 16 vCPUs (AMD EPYC, Intel Xeon).", "levels of the glass in our DFT code, once with HSE06 and twice with dielectric-dependent PBE0, 6 runs (100 atoms): 245 to 994 s each on 16 vCPUs (AMD EPYC, Intel Xeon).", "melt and quench of the insulator on the channel with PET-MAD, 10 runs (277 atoms): 1,003 to 1,555 s each on 16 vCPUs (AMD EPYC).", "r²SCAN relaxation of the stack in our DFT code, 10 runs (367 atoms): 505 to 1,179 s each on 16 vCPUs (AMD EPYC, Intel Xeon)."]}